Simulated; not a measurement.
{"formula": "Rb3SrMg2Cl9", "space_group": "P-3m1", "property": "refractive index and optical absorption", "method": {"name": "r²SCAN+rVV10 by independent particles, moved to HSE06's gap, without excitons, local fields, phonons or spin–orbit coupling", "program": "dft", "known_error": "In our tests on 54 crystals with direct gaps over 1.2 eV, it missed the refractive index measured below the gap by 3% on average, while Abbe numbers were about a quarter too high, and absorption near the edge was often only half the measured."}, "notes": ["The onsets rest on HSE06's gap, which is too narrow in such halides, and leave out excitons, which lower a real edge and so take back part of that error. In our tests on five, that gap lay from 1.5 eV under the measured edge of absorption to 0.3 above it.", "The remaining notes are on the crystal's structure and ground state.", "The gap of a halide in r²SCAN+rVV10 is typically 25 to 35% too narrow, by our tests."], "structure": {"cell": {"a": 7.266, "c": 9.073}, "sites": [["Rb", "1a", 0, 0, 0], ["Rb", "2d", "1/3", "2/3", 0.3162], ["Sr", "1b", 0, 0, 0.5], ["Mg", "2d", "1/3", "2/3", 0.8462], ["Cl", "3e", 0.5, 0, 0], ["Cl", "6i", 0.1753, 0.8247, 0.6868]], "relaxed_in": "r²SCAN+rVV10", "starting_structure": "a calculated one from the Alexandria database"}, "values": {"refractive_index_at_long_wavelengths": 1.65, "electronic_permittivity": 2.72, "refractive_index_at_589_nm": 1.67, "birefringence_at_long_wavelengths": 0.004, "birefringence_at_589_nm": 0.004, "abbe_number": 50, "onset_of_direct_absorption_at_1_per_μm_eV": 6.68, "onset_above_band_gap_eV": 0.39, "onset_of_direct_absorption_at_10_per_μm_eV": 7.38, "direct_absorption_at_589_nm_per_μm": 0, "efficiency_of_an_ideal_solar_cell_0.5_μm_thick_by_direct_absorption_percent": 0.0}, "ground_state": {"method": "r²SCAN+rVV10", "program": "dft", "energy_above_hull_meV_per_atom": 34, "magnetic_order": "none"}, "notes_on_the_results": {"notes": ["Every transition is moved up by 0.65 eV, which makes the least direct gap 6.39 eV, as in HSE06. The band gap in HSE06 is 6.29 eV, and without phonons nothing is absorbed between the two.", "The transition across r²SCAN+rVV10's least direct gap, at Γ, is forbidden or nearly so: its Kane energy 2|p|²/m is under 0.01 eV. The first transition at that point whose mean Kane energy is 1 eV or more lies 0.28 eV higher.", "The polarisations' onsets lie close together: their spread, from where one reaches 1 per μm to where all do, is 0.01 eV.", "Up to 13 eV, the mean ε₂, smoothed by 0.1 eV, has peaks of 3.6 at 8.3 eV, 4.3 at 9.8 eV and 3.1 at 12.6 eV."]}, "run_times": {"this_property": ["HSE06 single point with band energies (15 atoms, 18 k-points, bands at 2 k-points): 10 s on 16 vCPUs (AMD EPYC).", "r²SCAN+rVV10 single point with independent-particle optics (15 atoms, 48 k-points, 146 bands, k·p interpolation between the k-points): 88 s on 4 vCPUs (Intel Xeon).", "r²SCAN+rVV10 single point with independent-particle optics (15 atoms, 48 k-points, 1 k-point for the optics, 52 empty bands): 31 s on 4 vCPUs (Intel Xeon).", "Together these used 11 vCPU-minutes."]}}